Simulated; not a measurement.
{"formula": "CuMn7(PO4)12", "space_group": "P1", "property": "relaxed structure and formation energy", "method": {"name": "r²SCAN+U (U = 3 eV on Cu and 1.7 eV on Mn)", "program": "dft", "known_error": "On oxides, oxysalts and halides of mono- and divalent Cu in our tests, each left out of the fit of its elements' energies, it missed measured formation enthalpies by 0.02 eV per atom on average. Its competing phases and elements may have used any of our builds. Put on one zero, their energies agreed within 0.13 meV per atom in nine of ten, but about one magnetic run in fifty ended in another state."}, "notes": ["A learned potential took the relaxation's first steps, and DFT finished it. No distortion of lower symmetry was looked for, except any that an order of spins or orbitals brings, so the crystal may be unstable against one.", "The hull is built from a list of measured and predicted phases of these elements, in the same method. Most of those were relaxed by a learned potential and then loosely by DFT, which in a few left the potential's cell as it was.", "The energies of the metals with a U, and of O₂, F₂ and Cl₂, each have a shift that is fitted to measured formation enthalpies.", "The states at the Fermi level are averaged over about 0.1 eV.", "A label such as Mn1 counts that element's sites, in the structure's order.", "The formation energy is relative to Cu's fitted energy, Mn's fitted energy, black P (measured enthalpies usually start from red P or else from white P, which lies higher) and O₂'s fitted energy.", "r²SCAN+U can choose the wrong magnetic order, or give one to a crystal that really has none."], "caution": "Some of these results are doubtful; see the notes after them.", "values": {"formation_energy_eV_per_atom": -1.981, "energy_above_hull_meV_per_atom": 116, "band_gap_eV": 0.0, "states_at_fermi_level_per_eV_per_atom": 0.29, "unenhanced_sommerfeld_coefficient_mJ_per_K2_per_mol_of_atoms": 0.69, "density_g_per_cm3": 3.39, "volume_Å3_per_atom": 11.43, "magnetic_order": "ferrimagnetic", "kind_of_order_is_decided_in_this_method": false, "net_moment_μB_per_formula_unit": 3.99, "dimensions_of_bonding": 3, "is_polar": true, "nearest_neighbours_Å": {"P–O": 1.51, "Mn–O": 1.84, "Cu–O": 1.93}, "neighbours": {"Cu": "6 O at 1.93 to 1.99 Å [CuO₆ octahedron, angles 81 to 99°]", "Mn1, Mn2, Mn3, Mn5, Mn6 and Mn7": "6 O at 1.84 to 1.92 Å [MnO₆ octahedron, angles 83 to 97°]", "Mn4": "6 O at 1.87 to 1.93 Å [MnO₆ octahedron, angles 85 to 95°]", "P1, P2, P3, P4, P5, P6, P7, P8, P9, P10, P11 and P12": "4 O at 1.51 to 1.55 Å", "O1, O3, O4, O5, O6, O8, O10, O11, O12, O13, O14, O15, O16, O17, O18, O19, O20, O21, O22, O23, O24, O25, O26, O27, O28, O29, O30, O31, O32, O33, O34, O35, O36, O37, O39, O40, O42, O43, O44, O45, O46 and O47": "1 P at 1.51 to 1.55 Å and 1 Mn at 1.84 to 1.93 Å (P–O–Mn 132 to 160°)", "O2, O7, O9, O38, O41 and O48": "1 P at 1.53 to 1.54 Å and 1 Cu at 1.93 to 1.99 Å (P–O–Cu 130 to 147°)"}, "lowest_mixture_of_other_formulas": [{"formula": "MnP2O7", "space_group": "P-1", "share_of_atoms": 0.588, "formation_energy_eV_per_atom": -2.249, "structure_is_from": "the Materials Project"}, {"formula": "MnPO4", "space_group": "P2_1/c", "share_of_atoms": 0.265, "formation_energy_eV_per_atom": -2.34, "structure_is_by_analogy": true}, {"formula": "Cu2P2O7", "space_group": "C2/c", "share_of_atoms": 0.081, "formation_energy_eV_per_atom": -1.918, "structure_is_from": "the Materials Project"}, {"formula": "O2", "share_of_atoms": 0.066}], "energy_above_that_mixture_meV_per_atom": 116}, "structure": {"cell": {"a": 8.127, "b": 8.365, "c": 11.436, "alpha": 89.99, "beta": 91.07, "gamma": 90.28}, "sites": [["Cu", "1a", 0.0046, -0.0032, 0.0093], ["Mn", "1a", 0.0023, 0.4415, 0.7732], ["Mn", "1a", 0.0005, 0.9367, 0.5073], ["Mn", "1a", 0.0027, 0.4976, 0.2771], ["Mn", "1a", 0.4995, 0.44, 0.5046], ["Mn", "1a", 0.5025, 0.9973, 0.2715], ["Mn", "1a", 0.5046, 0.4984, 0.0056], ["Mn", "1a", 0.5047, 0.9377, 0.7727], ["P", "1a", 0.1476, 0.0805, 0.743], ["P", "1a", 0.1419, 0.3564, 0.0394], ["P", "1a", 0.215, 0.2168, 0.3977], ["P", "1a", 0.2865, 0.7188, 0.3797], ["P", "1a", 0.3587, 0.5846, 0.7409], ["P", "1a", 0.3649, 0.8507, 0.0318], ["P", "1a", 0.6415, 0.3535, 0.2458], ["P", "1a", 0.6465, 0.0838, 0.5381], ["P", "1a", 0.7142, 0.2207, 0.8975], ["P", "1a", 0.7883, 0.7179, 0.8809], ["P", "1a", 0.8577, 0.8495, 0.245], ["P", "1a", 0.8635, 0.5838, 0.535], ["O", "1a", 0.0225, 0.4518, 0.1135], ["O", "1a", 0.0346, 0.0211, 0.8411], ["O", "1a", 0.0626, 0.1362, 0.4468], ["O", "1a", 0.0782, 0.2445, 0.7103], ["O", "1a", 0.1146, 0.3927, 0.9113], ["O", "1a", 0.1323, 0.9688, 0.6389], ["O", "1a", 0.1393, 0.1759, 0.0626], ["O", "1a", 0.1587, 0.339, 0.306], ["O", "1a", 0.1835, 0.8406, 0.9926], ["O", "1a", 0.1819, 0.5392, 0.7044], ["O", "1a", 0.1859, 0.6409, 0.2788], ["O", "1a", 0.1853, 0.8407, 0.445], ["O", "1a", 0.3197, 0.0964, 0.3329], ["O", "1a", 0.3155, 0.2935, 0.4997], ["O", "1a", 0.3199, 0.4013, 0.0782], ["O", "1a", 0.3279, 0.087, 0.783], ["O", "1a", 0.3433, 0.5977, 0.4729], ["O", "1a", 0.3721, 0.7669, 0.7246], ["O", "1a", 0.3809, 0.9677, 0.1337], ["O", "1a", 0.3891, 0.5435, 0.869], ["O", "1a", 0.4225, 0.6847, 0.0739], ["O", "1a", 0.4386, 0.7973, 0.3279], ["O", "1a", 0.4773, 0.9045, 0.933], ["O", "1a", 0.4799, 0.4907, 0.6656], ["O", "1a", 0.5265, 0.4064, 0.3436], ["O", "1a", 0.5254, 0.9881, 0.6125], ["O", "1a", 0.5606, 0.2964, 0.9494], ["O", "1a", 0.5862, 0.1862, 0.2058], ["O", "1a", 0.6167, 0.0438, 0.4095], ["O", "1a", 0.6262, 0.4676, 0.1424], ["O", "1a", 0.6306, 0.2662, 0.5524], ["O", "1a", 0.6599, 0.0994, 0.8041], ["O", "1a", 0.6819, 0.585, 0.4946], ["O", "1a", 0.6825, 0.8944, 0.2042], ["O", "1a", 0.6898, 0.7992, 0.7808], ["O", "1a", 0.6899, 0.5909, 0.9447], ["O", "1a", 0.8145, 0.3459, 0.8338], ["O", "1a", 0.8125, 0.1422, 0.9984], ["O", "1a", 0.8228, 0.3516, 0.2864], ["O", "1a", 0.8232, 0.0423, 0.5749], ["O", "1a", 0.836, 0.8396, 0.976], ["O", "1a", 0.8706, 0.6682, 0.2241], ["O", "1a", 0.8802, 0.4661, 0.6366], ["O", "1a", 0.8792, 0.8832, 0.3749], ["O", "1a", 0.9184, 0.7495, 0.5781], ["O", "1a", 0.9416, 0.6427, 0.8296], ["O", "1a", 0.9779, 0.5333, 0.4361], ["O", "1a", 0.9844, 0.9447, 0.1762]], "relaxed_in": "r²SCAN+U (U = 3 eV on Cu and 1.7 eV on Mn)", "before_relaxation": {"source": "a calculated one from the Alexandria database", "space_group": "P1", "cell": {"a": 8.257, "b": 8.496, "c": 11.681, "alpha": 90.09, "beta": 90.67, "gamma": 90.06}, "sites": [["Cu", "1a", 0, 0, 0], ["Mn", "1a", 0.0017, 0.4415, 0.7727], ["Mn", "1a", 0.0018, 0.9394, 0.5043], ["Mn", "1a", 0.0054, 0.4976, 0.2748], ["Mn", "1a", 0.4986, 0.4379, 0.503], ["Mn", "1a", 0.5022, 0.9971, 0.273], ["Mn", "1a", 0.5029, 0.4969, 0.0064], ["Mn", "1a", 0.5056, 0.9376, 0.7768], ["P", "1a", 0.1408, 0.0822, 0.746], ["P", "1a", 0.1439, 0.3508, 0.0356], ["P", "1a", 0.2176, 0.2171, 0.397], ["P", "1a", 0.2873, 0.719, 0.3818], ["P", "1a", 0.3612, 0.5825, 0.7421], ["P", "1a", 0.3617, 0.8534, 0.0331], ["P", "1a", 0.6398, 0.3535, 0.2458], ["P", "1a", 0.6437, 0.0827, 0.5371], ["P", "1a", 0.7205, 0.22, 0.8952], ["P", "1a", 0.7882, 0.7194, 0.8828], ["P", "1a", 0.8611, 0.8536, 0.2383], ["P", "1a", 0.8634, 0.583, 0.5323], ["O", "1a", 0.0226, 0.4365, 0.1138], ["O", "1a", 0.0239, 0.0116, 0.8366], ["O", "1a", 0.0662, 0.1416, 0.4505], ["O", "1a", 0.0872, 0.2488, 0.7107], ["O", "1a", 0.1099, 0.4027, 0.9126], ["O", "1a", 0.1219, 0.9685, 0.6434], ["O", "1a", 0.1476, 0.1676, 0.0437], ["O", "1a", 0.1614, 0.3366, 0.3055], ["O", "1a", 0.1804, 0.8421, 0.9977], ["O", "1a", 0.1852, 0.5418, 0.706], ["O", "1a", 0.1883, 0.6442, 0.2815], ["O", "1a", 0.1921, 0.8437, 0.4488], ["O", "1a", 0.3125, 0.0923, 0.3302], ["O", "1a", 0.3165, 0.2916, 0.4974], ["O", "1a", 0.3187, 0.3944, 0.0736], ["O", "1a", 0.3206, 0.0853, 0.783], ["O", "1a", 0.343, 0.5995, 0.4735], ["O", "1a", 0.3726, 0.7635, 0.728], ["O", "1a", 0.3807, 0.9661, 0.1353], ["O", "1a", 0.3948, 0.5329, 0.866], ["O", "1a", 0.4139, 0.6859, 0.0706], ["O", "1a", 0.439, 0.7947, 0.3289], ["O", "1a", 0.4742, 0.9114, 0.9369], ["O", "1a", 0.4799, 0.4912, 0.6646], ["O", "1a", 0.5263, 0.4068, 0.343], ["O", "1a", 0.5269, 0.9873, 0.6132], ["O", "1a", 0.5713, 0.2929, 0.9541], ["O", "1a", 0.5889, 0.1868, 0.2064], ["O", "1a", 0.6141, 0.0401, 0.4114], ["O", "1a", 0.6208, 0.4691, 0.1451], ["O", "1a", 0.6294, 0.2631, 0.5554], ["O", "1a", 0.6614, 0.1007, 0.8048], ["O", "1a", 0.6832, 0.5833, 0.4945], ["O", "1a", 0.684, 0.892, 0.2045], ["O", "1a", 0.6881, 0.7933, 0.7832], ["O", "1a", 0.6938, 0.5941, 0.9503], ["O", "1a", 0.811, 0.3465, 0.8279], ["O", "1a", 0.8194, 0.1487, 0.9973], ["O", "1a", 0.8197, 0.3528, 0.2844], ["O", "1a", 0.8207, 0.0434, 0.5721], ["O", "1a", 0.8398, 0.8345, 0.9797], ["O", "1a", 0.8768, 0.6735, 0.2204], ["O", "1a", 0.8841, 0.4691, 0.6336], ["O", "1a", 0.8934, 0.8977, 0.3639], ["O", "1a", 0.9137, 0.7507, 0.57], ["O", "1a", 0.9383, 0.6445, 0.8277], ["O", "1a", 0.9767, 0.5298, 0.4348], ["O", "1a", 0.9809, 0.9547, 0.1674]]}}, "notes_on_the_results": {"notes": ["Through its 6 O, Cu shares corners with 6 P. Through its 6 O, each Mn shares corners with 6 P. Through its 4 O, each P shares corners with 0 to 1 Cu and 3 to 4 Mn.", "No other structure of this formula was found to lie lower.", "The magnetic order is undecided, since the lowest states are too close to rank with confidence.", "Occupations of the d shells' natural orbitals, out of 1 for each spin, with U = 3 eV on Cu and 1.7 eV on Mn: Cu, majority 0.99 × 4, 0.97 and minority 0.99 × 3, 0.54, 0.49; Mn1, majority 0.99 × 2, 0.98, 0.45, 0.44 and minority 0.30, 0.29, 0.14 × 2, 0.13; Mn2, majority 0.99 × 2, 0.98, 0.46, 0.43 and minority 0.31, 0.30, 0.14 × 2, 0.13; Mn3, majority 0.99 × 2, 0.98, 0.47, 0.46 and minority 0.30 × 2, 0.13, 0.12, 0.11. Other sites are left out.", "The electrons with a U may settle in several states, and this is the lowest that a search found in this cell.", "Any gap is under 0.05 eV. Its Fermi level lies about 0.3 eV below a gap of about 0.9 eV, with 5 holes between them for every 68 atoms.", "The crystal comes out as a metal with its U, which suits insulators: a U favours moments, and an order of charges or orbitals that would open a gap can be missed."]}, "run_times": {"relaxation_and_ground_state": ["The learned potential PET-OMat, first guess at the structure, which DFT may not use (68 atoms): 29 s on 4 vCPUs (Intel Xeon).", "r²SCAN+U single point, 76 runs: from 16 s (68 atoms, 8 k-points, spin-polarised, light settings) to 12 min (68 atoms, 120 k-points, spin-polarised) on 16 vCPUs, summing to 2.4 h.", "r²SCAN+U search for the lowest filling of the orbitals, 2 runs (68 atoms, 4 k-points, spin-polarised, light settings): 40 s to 6.3 min each on 16 vCPUs.", "r²SCAN+U single point (68 atoms, 18 k-points, spin-polarised): 2.6 min on 16 vCPUs (AMD EPYC).", "r²SCAN+U relaxation, 7 runs (spin-polarised): from 5.1 min (68 atoms, 60 k-points, 10 steps) to 29 min (136 atoms, 32 k-points, 17 steps) on 16 vCPUs (AMD EPYC), summing to 86 min.", "r²SCAN+U single point with band energies, 2 runs (68 atoms, 120 k-points, spin-polarised): 4.5 min (bands at 39 k-points) and 10 min (bands at 136 k-points) on 16 vCPUs.", "Together these used 68 vCPU-hours."]}}